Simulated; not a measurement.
{"formula": "Sr5Sb3", "space_group": "P6_3/mcm", "property": "plasma frequency and Fermi velocity", "method": {"name": "r²SCAN+rVV10", "program": "The DFT code and BoltzTraP2 26.3.1", "known_error": "In our tests on 28 metals, its plasma frequencies missed the measured ones by 13% in the median and were mostly too high, most of all in the magnets Fe and FeSn, at 1.7 and 2.6 times the measured."}, "notes": ["BoltzTraP2 interpolated the bands from 98 irreducible k-points. The sums over the Fermi surface are at 300 K, without spin–orbit coupling. The plasma frequency is Drude's, unscreened. All electrons are taken to have one mean free path λ, which isn't calculated. Correlations that make electrons heavier are left out.", "These are the figures of the magnetic order that is given, and can change much with that order.", "The remaining notes are on the crystal's structure and ground state.", "r²SCAN+rVV10 can give a metal moments that are too large, or that the real one lacks, and can choose the wrong order."], "caution": "Some of these results are doubtful; see the notes after them.", "values": {"plasma_frequency_eV": 0.34, "rms_fermi_velocity_1e5_m_per_s": 2.13, "resistivity_times_mean_free_path_1e-16_ohm_m2": null, "lowest_plasma_frequency_eV": 0.21, "highest_plasma_frequency_eV": 0.5, "resistivity_times_mean_free_path_along_best_axis_1e-16_ohm_m2": 549, "resistivity_times_mean_free_path_along_worst_axis_1e-16_ohm_m2": null, "spin_polarisation_of_current_percent": -36}, "structure": {"cell": {"a": 9.525, "c": 7.377}, "sites": [["Sr", "4d", "1/3", "2/3", 0], ["Sr", "6g", 0.2533, 0, 0.25], ["Sb", "6g", 0.6102, 0, 0.25]], "relaxed_in": "r²SCAN+rVV10", "starting_structure": "a calculated one from the Materials Project"}, "ground_state": {"method": "r²SCAN+rVV10", "program": "dft", "energy_above_hull_meV_per_atom": 0, "magnetic_order": "ferromagnetic", "kind_of_order_is_decided_in_this_method": false}, "notes_on_the_results": {"notes": ["The plasma frequency is 0.21 eV in the ab plane and 0.50 along c, with a root mean square of 0.34.", "The resistivity times λ is 1800 × 10⁻¹⁶ Ω m² in the ab plane and 549 along c, with a harmonic mean of 1000. A product of over 999 isn't given as a value, since it is only rough, and the k-mesh's noise can make it far too low.", "The mean plasma frequency is 0.19 eV for the majority spin and 0.28 eV for the minority spin, which add in squares. In these sums the two spins have 0.02 and 0.01 states per eV and atom, with root-mean-square velocities of 1.55 and 2.79 × 10⁵ m/s. With one relaxation time, the current's spin polarisation is 36%, in favour of the minority spin.", "In this method it has few carriers, whose number rests on a slight overlap of the bands, so these figures are only rough.", "The remaining notes are on the crystal's structure and ground state.", "The magnetic order is undecided, since a rougher run with opposed spins, which are slight within the atomic spheres, ended near or below parallel spins and wasn't followed up.", "The ground state's bands, in r²SCAN+rVV10, touch or overlap only slightly, and that functional can close a real gap."]}, "run_times": {"this_property": ["r²SCAN+rVV10 single point with band energies, 5 runs (16 atoms, 189 k-points, spin-polarised): from 23 s (bands at 40 k-points) to 79 s (bands at 320 k-points) on 16 vCPUs (AMD EPYC), summing to 4.0 min.", "BoltzTraP2, band interpolation and Boltzmann transport, 3 runs (16 atoms, 8 bands): from 2 s (20 irreducible k-points) to 3 s (98 irreducible k-points) on 4 vCPUs (AMD EPYC), summing to 7 s.", "Together these used 65 vCPU-minutes."]}}